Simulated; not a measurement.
{"formula": "Pt3GeBi5", "space_group": "P31m", "property": "Bader charges", "method": {"name": "r²SCAN+rVV10, with Bader's analysis of the density", "program": "our DFT code", "known_error": "In our tests on over 100 crystals, our DFT code's and VASP's mean charges of an element differed by 0.01 e in the median, and by about 0.3 e at most, in perchlorates, where our DFT code's match a calculation with all the electrons."}, "notes": ["Sites are numbered by element in the order of the structure's list, and are given only where an element's atoms differ by 0.05 e or more.", "A Bader charge is not an oxidation state: in a salt it's usually smaller, and in an alloy it also counts how the atoms share the space.", "Our own script averages the atoms' charges, and gives any maximum of the density on a bond between two like atoms of a non-metal or metalloid to those atoms.", "Electrons between the atoms, as in an electride, count as an atom's unless the density has a maximum there.", "The values leave out spin–orbit coupling."], "values": {"mean_charges_e": {"Pt": -0.84, "Ge": 0.31, "Bi": 0.44}, "charges_of_unlike_sites_e": {"Bi1": 0.51, "Bi2": 0.4}, "mean_basin_volumes_Å3": {"Pt": 22.1, "Ge": 21.6, "Bi": 26.9}}, "structure": {"cell": {"a": 6.564, "c": 5.958}, "sites": [["Pt", "3c", 0.2609, 0, 0], ["Ge", "1a", 0, 0, 0.3052], ["Bi", "2b", "1/3", "2/3", 0.2157], ["Bi", "3c", 0.6241, 0, 0.7092]], "relaxed_in": "r²SCAN+rVV10", "starting_structure": "a calculated one, made by putting other elements into a structure from the Materials Project or the Crystallography Open Database and relaxing it with the learned potential PET-OMat"}, "ground_state": {"method": "r²SCAN+rVV10", "program": "our DFT code", "energy_above_hull_meV_per_atom": 75, "magnetic_order": "none"}, "run_times": {"this_property": ["Our DFT code, r²SCAN+rVV10 single point with Bader charges (9 atoms, 576 k-points): 13 s on 16 vCPUs (AMD EPYC)."]}}